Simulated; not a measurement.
{"formula": "NaNdFeWO6", "space_group": "P2_1", "property": "magnetic ground state among collinear orders", "method": {"name": "r²SCAN+U (U = 2.5 eV on Fe and 3 eV on W)", "program": "our DFT code", "known_error": "On oxides and halides with a U in our tests, it told rightly whether a magnet has a net moment or is an antiferromagnet in 158 of 184, missed measured ordered moments by 0.3 μB on average, and gave an order to 10 of 11 that really have none. Its competing phases and elements may have used one too. Put on one zero, their energies agreed within 0.13 meV per atom in nine of ten, but about one magnetic run in fifty ended in another state."}, "notes": ["The moments are spins alone, and a site's is that within a sphere whose radius is about 0.4 of its atom's shortest bond.", "A label such as O3 counts that element's sites, in the structure's order.", "The values with spin–orbit coupling rest on a further run, with no atom moved and the spins started along c. All the others leave it out. That run, and the one without it on the same k-points, are VASP's in r²SCAN+U, since our DFT code can't add it with our PAW files that hold 4f electrons in the core. VASP's hold them there too.", "Nd is calculated as trivalent, with its 4f electrons held in the core, so their moment and levels are left out. Its PAW file is pslibrary's, regenerated with an added f projector that was set by agreement with VASP.", "The ground state's band edges weren't searched for again with spin–orbit coupling, so its gap with that may be too wide. VASP's runs for spin–orbit coupling didn't start from the ground state's filling of the orbitals, and with a U they may have ended in others.", "In our tests on oxides, the gap in r²SCAN with a U missed measured ones by 0.5 eV on average, and was about as often too wide as too narrow.", "With spin–orbit coupling a gap in r²SCAN+U is usually too narrow, so it needn't be nearer the real one than the gap without.", "The ground state's values with spin–orbit coupling are our DFT code's without it, plus the changes that VASP finds in r²SCAN+U, since our DFT code can't add it with our PAW files that hold 4f electrons in the core."], "caution": "Some of these results are doubtful; see the notes after them.", "values": {"magnetic_order_without_4f_moments": "antiferromagnetic", "kind_of_order_is_decided_in_this_method": true, "net_moment_without_4f_moments_μB_per_formula_unit": 0.0, "site_moments_without_4f_moments_μB": {"Fe": [3.42, -3.42], "O3": [0.05, -0.05]}, "with_spin_orbit": {"sizes_of_spin_moments_without_4f_moments_μB": {"Fe": 3.45}}, "without_it_on_the_same_k_points": {"sizes_of_spin_moments_without_4f_moments_μB": {"Fe": 3.45}}, "list_of_orders": [{"order": "the ground state's order (spins opposed in half of the Fe–Fe pairs at 5.50 Å, all at 5.52 Å, half at 5.59 Å and none at 5.63 Å)", "energy_meV_per_magnetic_atom": -4.6}, {"order": "spins opposed in half of the Fe–Fe pairs at 5.50 Å, none at 5.52 Å, half at 5.59 Å and all at 5.63 Å", "energy_meV_per_magnetic_atom": -3.3}, {"order": "spins opposed in all of the Fe–Fe pairs at 5.50 Å, none at 5.52 Å, none at 5.59 Å and none at 5.63 Å", "energy_meV_per_magnetic_atom": -3.1}, {"order": "spins opposed in all of the Fe–Fe pairs at 5.50 Å, none at 5.52 Å, all at 5.59 Å and none at 5.63 Å", "energy_meV_per_magnetic_atom": -2.3}, {"order": "parallel spins", "energy_meV_per_magnetic_atom": 0}]}, "structure": {"cell": {"a": 5.519, "b": 5.634, "c": 7.791, "beta": 89.96}, "sites": [["Na", "2a", 0.2443, 0, 0.5005], ["Nd", "2a", 0.2613, 0.0851, 0.0003], ["Fe", "2a", 0.2495, 0.5385, 0.254], ["W", "2a", 0.2453, 0.5333, 0.7325], ["O", "2a", 0.0355, 0.215, 0.2804], ["O", "2a", 0.0741, 0.2455, 0.7169], ["O", "2a", 0.1616, 0.5104, 0.9974], ["O", "2a", 0.3342, 0.56, 0.5079], ["O", "2a", 0.4448, 0.8009, 0.8063], ["O", "2a", 0.4781, 0.8355, 0.1939]], "relaxed_in": "r²SCAN+U (U = 2.5 eV on Fe and 3 eV on W)", "starting_structure": "a calculated one from the Materials Project"}, "ground_state": {"method": "r²SCAN+U", "program": "our DFT code", "energy_above_hull_meV_per_atom": 0}, "notes_on_the_results": {"notes": ["By their coarse meshes of k-points, the list's energies can be several meV off.", "The lowest calculated mixture of competing phases rests on the fitted energy of Fe, with which that metal's compounds are usually off by 0.1 eV for each of its atoms, and seldom by over 0.3. Alloys and other metal-rich compounds of Fe are left out in r²SCAN+U, and one of them might lower the mixture.", "Spins are opposed in half of the Fe–Fe pairs at 5.50 Å and in all at 5.52 Å. The spins form alternating (101) layers, 4.5 Å apart.", "This is the lowest state found from 11 collinear starts. The list's distances and energies, per Fe, are from rougher runs with fewer k-points, on the structure relaxed from parallel spins. With the full k-points, and relaxed only where that promised a gain, this state lies 4.6 meV per Fe below parallel spins. Relaxing this order promised next to no gain, so its structure is the one to which the parallel start relaxed. The list leaves out further states, from −1.7 up.", "The electrons with a U may settle in several states, and this is the lowest that a search found in this cell."]}}